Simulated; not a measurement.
{"formula": "HgBi2", "space_group": "I4/mmm", "property": "optical response and colour of a metal", "method": {"name": "r²SCAN+rVV10", "program": "dft", "known_error": "In our tests on 21 metals, its reflectance near 633 nm missed the measured one by 4 percentage points in the median, but by 19 to 28 in copper, TiN and AuAl₂, and in an earlier test by 38 in VN."}, "notes": ["The spectrum is that of independent particles, without local fields or spin–orbit coupling. The free electrons' damping isn't calculated, but taken as 0.1 eV. The transitions between bands are smeared by 0.1 eV, and their lifetimes, which would smooth peaks and dips, are left out.", "A reflectance is a flat surface's at normal incidence, and the colour is that of its mirror reflection in daylight. They and ε are means over polarisations. The film is free-standing and has that mean ε, and the sunlight is AM1.5G. The sphere is far smaller than the wavelength, and a value for a range is a mean over photon energy.", "The lowest plasmon is taken as the first energy at which ε₁ rises through zero with an ε₂ under 2, or under 5 if that zero is sharp. The strongest peak of energy loss can lie far higher. Over 8 eV ε₁ often grazes zero, so the plasmon can be many eV wide, and another zero could have counted. Its energy hasn't been tested against measurement."], "caution": "The crystal's structure or ground state is in some doubt; see the notes after the results.", "values": {"unscreened_plasma_energy_of_free_electrons_eV": 8.21, "least_unscreened_plasma_energy_over_polarisations_eV": 7.2, "polarisation_of_plasmon_and_onset": "across c", "lowest_plasmon_eV": 11.03, "interband_onset_eV": null, "reflectance_percent": {"450 nm": 66, "550 nm": 77, "633 nm": 77, "650 nm": 76}, "permittivity_at_633_nm": {"ε1": -17, "ε2": 22}, "interband_ε2": {"0.5 eV": 37, "0.75 eV": 24, "1 eV": 7.5, "1.25 eV": 13, "1.5 eV": 18, "2 eV": 20, "3 eV": 6.8, "5 eV": 4.0}, "plasmonic_quality_−ε1/ε2_at_633_nm": 0.76, "colour_CIELAB": {"L*": 90, "a*": -2, "b*": 8, "C*": 8}, "sunlight_absorbed_by_an_opaque_piece_percent": 22, "daylight_through_a_10_nm_film_percent": 24, "width_of_hyperbolic_range_eV": 0.0, "absorption_of_a_small_sphere_in_water_um2_per_um3": {"400 to 700 nm": 20, "700 to 1350 nm": 2.8}, "mean_interband_ε2_from_800_to_2500_nm": 17}, "structure": {"cell": {"a": 4.375, "c": 9.74}, "sites": [["Hg", "2a", 0, 0, 0], ["Bi", "4e", 0, 0, 0.3057]], "relaxed_in": "r²SCAN+rVV10", "starting_structure": "a calculated one from the Alexandria database"}, "ground_state": {"method": "r²SCAN+rVV10", "program": "dft", "energy_above_hull_meV_per_atom": 135, "magnetic_order": "none"}, "notes_on_the_results": {"notes": ["The free electrons' plasma energy is 8.21 eV (8.7 across c and 7.2 along c). The plasmon is given for light polarised across c, where the crystal conducts best. With the transitions between bands, the lowest plasmon lies at 11.03 eV, where that polarisation's ε₁ rises through zero and ε₂, with the free electrons' part, is 0.88.", "Up to 8 eV, the mean ε₂ of the transitions between bands has local peaks of 21 at 1.9 eV, 11 at 3.7 eV and 3.9 at 6.2 eV. For light polarised across c, the ε₂ of the transitions between bands is already over 1 at 0.3 eV, the lowest energy that is looked at, so no onset is given. A clear window, in which it stays under 1 just above the plasmon, is looked for only where the plasmon lies under 5 eV.", "At 633 nm, depending on the polarisation, it reflects 78% across c and 73% along c, a contrast of 6 points by the unrounded values.", "Between 0.5 and 5 eV, a small sphere of it in water absorbs with its most prominent peak at 3.12 eV, where its cross-section for each volume is 46 μm² per μm³ and ε is −3.0 + 6.0i for the polarisation that absorbs most. By 5 eV that cross-section has risen further, to 120. The sphere's plasmon needs ε₁ near −3.5 and a small ε₂.", "The remaining notes are on the crystal's structure and ground state.", "Another structure of this formula, one from Alexandria in space group C2/c, lies 71 meV per atom below the crystal."]}, "run_times": {"this_property": ["r²SCAN+rVV10 single point with independent-particle optics (3 atoms, 600 k-points, 52 bands, k·p interpolation between the k-points): 29 s on 4 vCPUs (AMD EPYC)."]}}